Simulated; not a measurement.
{"formula": "SbSeS5", "space_group": "P1", "property": "dielectric response", "method": {"name": "r²SCAN perturbation theory for the field, and r²SCAN+rVV10 finite displacements for the vibrations, at 0 K", "program": "dft", "known_error": "In our tests against measurements, in r²SCAN, electronic permittivities of main-group and closed-shell compounds were typically 4% too high (65 crystals), and static ones under 20 were 4% off (85, mostly measured at room temperature)."}, "notes": ["The indices and the reflectance, at normal incidence, hold well below the gap and above the vibrations, and the polarisability is by Clausius and Mossotti's relation. A single permittivity is a mean over directions, and the single index and the reflectance follow from the mean electronic permittivity. The principal indices are listed lowest first, and the birefringence is their spread.", "Tensors have x along a and y in the plane of a and b, and a Born tensor is that of the atom at its site's listed position, with a row for each direction of the field. An element's sites are numbered in the structure's order.", "The listed frequencies are harmonic, at Γ and transverse, with each degenerate set given once. Stability away from Γ wasn't calculated.", "The static permittivity is for a cell that keeps its shape, so it leaves out any part from a piezoelectric strain.", "The values leave out spin–orbit coupling.", "The remaining notes are on the crystal's structure and ground state.", "The gap in r²SCAN+rVV10 is typically 20 to 30% too narrow, by our tests."], "caution": "The crystal's structure or ground state is in some doubt; see the notes after the results.", "structure": {"cell": {"a": 6.346, "b": 7.174, "c": 9.685, "alpha": 68.86, "beta": 75.93, "gamma": 78.93}, "sites": [["Sb", "1a", 0, 0, 0], ["Sb", "1a", 0.3281, 1.0603, 0.282], ["Se", "1a", 0.1411, 0.1868, 0.5939], ["Se", "1a", 0.8353, 0.6874, 0.5492], ["S", "1a", -0.0565, -0.0406, 0.7675], ["S", "1a", 0.3806, 0.0939, -0.1107], ["S", "1a", 0.5125, 0.9137, 0.0753], ["S", "1a", 0.3535, 0.7039, 0.4556], ["S", "1a", 0.5756, 0.4494, 0.2105], ["S", "1a", 0.4749, 0.6906, 0.6359], ["S", "1a", 0.5967, 0.447, -0.0062], ["S", "1a", 0.6552, 1.1477, 0.3288], ["S", "1a", 0.9225, 0.3727, -0.0781], ["S", "1a", 0.9187, 0.4301, 0.4647]], "relaxed_in": "r²SCAN+rVV10", "starting_structure": "a calculated one from the Alexandria database"}, "values": {"static_permittivity": 7.52, "electronic_permittivity": 5.77, "ionic_permittivity": 1.75, "refractive_index": 2.4, "principal_refractive_indices": [2.25, 2.432, 2.516], "birefringence": 0.266, "reflectance_below_the_gap": 0.17, "electronic_polarisability_Å3_per_formula_unit": 29.0, "static_permittivity_tensor": [[8.2, -0.86, -0.45], [-0.86, 6.66, 0.77], [-0.45, 0.77, 7.7]], "electronic_permittivity_tensor": [[5.83, -0.59, 0.17], [-0.59, 5.56, 0.06], [0.17, 0.06, 5.91]], "born_charges_e": [{"site": "Sb1", "mean": 2.35, "tensor": [[4.06, 0.33, -1.0], [-0.02, 1.25, 0.29], [0.44, 1.08, 1.73]]}, {"site": "Sb2", "mean": 2.5, "tensor": [[1.69, -0.03, -0.4], [0.35, 2.67, 1.05], [-0.77, 0.85, 3.12]]}, {"site": "Se1", "mean": 0.23, "tensor": [[0.09, 0.14, 0.03], [0.19, 0.11, -0.91], [-0.31, -0.99, 0.48]]}, {"site": "Se2", "mean": 0.44, "tensor": [[1.31, 0.09, -0.32], [-0.11, -0.22, 0.26], [-0.26, 0.16, 0.23]]}, {"site": "S1", "mean": -1.24, "tensor": [[-0.77, 0.09, -0.4], [-0.3, -0.81, 0.08], [-0.11, -0.18, -2.13]]}, {"site": "S2", "mean": -0.94, "tensor": [[-2.05, -0.24, 0.91], [0.03, -0.48, 0.14], [-0.15, 0.12, -0.3]]}, {"site": "S3", "mean": -1.08, "tensor": [[-1.24, -0.11, 0.47], [0.54, -0.99, -0.47], [0.9, -1.07, -1.0]]}, {"site": "S4", "mean": -0.83, "tensor": [[-1.09, 0.01, -0.49], [-0.06, -0.82, 0.24], [0.15, 0.44, -0.57]]}, {"site": "S5", "mean": 0.2, "tensor": [[-0.43, 0.2, -0.03], [-0.18, 1.01, -0.34], [0.2, -0.15, 0.02]]}, {"site": "S6", "mean": -0.08, "tensor": [[-0.09, 0.03, 0.94], [0.27, -0.2, -0.18], [0.09, 0.07, 0.04]]}, {"site": "S7", "mean": -0.07, "tensor": [[-0.07, 0.1, -0.04], [0.12, -0.31, 0.17], [-0.31, 0.24, 0.15]]}, {"site": "S8", "mean": -0.93, "tensor": [[-1.05, -0.28, 0.17], [-0.56, -0.93, -0.37], [0.14, 0.01, -0.8]]}, {"site": "S9", "mean": -0.3, "tensor": [[-0.19, -0.04, -0.02], [-0.23, -0.58, 0.16], [0.26, -0.62, -0.14]]}, {"site": "S10", "mean": -0.23, "tensor": [[-0.16, -0.29, 0.19], [-0.06, 0.28, -0.13], [-0.28, 0.04, -0.82]]}], "infrared_active_frequencies_cm-1": [27, 39, 43, 45, 61, 65, 77, 79, 81, 91, 95, 109, 117, 120, 126, 134, 143, 146, 161, 173, 176, 205, 216, 267, 272, 286, 289, 297, 313, 318, 327, 340, 359, 384, 413, 447, 471, 482, 492], "permittivity_that_each_adds": [0.08, 0.01, 0.17, 0.01, 0.06, 0.02, 0.03, 0.1, 0.1, 0.06, 0.11, 0.06, 0.1, 0.14, 0.03, 0.01, 0.02, 0.08, 0.01, 0.05, 0.02, 0.05, 0.0, 0.09, 0.07, 0.02, 0.11, 0.03, 0.03, 0.05, 0.0, 0.01, 0.0, 0.02, 0.0, 0.01, 0.0, 0.01, 0.0], "other_optical_frequencies_cm-1": [], "highest_polar_longitudinal_frequency_cm-1": 492}, "ground_state": {"method": "r²SCAN+rVV10", "program": "dft", "energy_above_hull_meV_per_atom": 106, "magnetic_order": "none"}, "notes_on_the_results": {"notes": ["Light that passes straight through the layers has indices of 2.322 and 2.492, which differ by 0.170.", "For a field straight across the layers the static permittivity is 7.41. Of the 1.75 that the ions add to the mean permittivity, 0.17 comes from the vibration at 43 cm⁻¹ (kinetic energy 57% Sb and 35% S). The polar vibrations' mean frequency, weighted by what each adds and taken over inverse squares, is 87 cm⁻¹. That leaves out those under 39 cm⁻¹, which together add only 0.08.", "The lowest optical vibration's kinetic energy is 51% S, 33% Se and 16% Sb, and the highest one's 100% S.", "The remaining notes are on the crystal's structure and ground state.", "The crystal's relaxation moved far from the starting structure."]}, "run_times": {"this_property": ["r²SCAN+rVV10 finite-difference Γ-point phonons with their ground state (14 atoms, 48 k-points): 7.6 min on 16 vCPUs (AMD EPYC).", "r²SCAN DFPT permittivity and Born charges with their ground state (14 atoms, 48 k-points, further k-points of its own for the field's response): 5 s on one H100 GPU.", "Together these used 2.0 vCPU-hours and 5 s of an H100."]}}